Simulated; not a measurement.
{"formula": "Sc5TiCo6", "space_group": "Cmmm", "property": "plasma frequency and Fermi velocity", "method": {"name": "r²SCAN", "program": "The DFT code and BoltzTraP2 26.3.1", "known_error": "In our tests on 28 metals, its plasma frequencies missed the measured ones by 13% in the median and were mostly too high, most of all in the magnets Fe and FeSn, at 1.7 and 2.6 times the measured."}, "notes": ["BoltzTraP2 interpolated the bands from 204 irreducible k-points. The sums over the Fermi surface are at 300 K, without spin–orbit coupling. The plasma frequency is Drude's, unscreened. All electrons are taken to have one mean free path λ, which isn't calculated. Correlations that make electrons heavier are left out.", "These are the figures of the magnetic order that is given, and can change much with that order.", "The remaining notes are on the crystal's structure and ground state.", "r²SCAN puts the magnetic metals Cr, Fe and Co too low in energy beside many of their compounds, so one that has been made can seem unstable, most of all where that element is among its competing phases.", "r²SCAN can give a metal moments that are too large, or that the real one lacks, and can choose the wrong order."], "values": {"plasma_frequency_eV": 4.34, "rms_fermi_velocity_1e5_m_per_s": 5.54, "resistivity_times_mean_free_path_1e-16_ohm_m2": 15.1, "lowest_plasma_frequency_eV": 4.12, "highest_plasma_frequency_eV": 4.55, "resistivity_times_mean_free_path_along_best_axis_1e-16_ohm_m2": 13.7, "resistivity_times_mean_free_path_along_worst_axis_1e-16_ohm_m2": 17.0, "spin_polarisation_of_current_percent": 53}, "structure": {"cell": {"a": 4.398, "b": 13.204, "c": 6.227}, "sites": [["Sc", "2a", 0, 0, 0], ["Sc", "4i", 0, 0.3329, 0], ["Sc", "4j", 0, 0.3335, 0.5], ["Ti", "2d", 0, 0, 0.5], ["Co", "4l", 0, 0.5, 0.2631], ["Co", "8n", 0, 0.1613, 0.2566]], "relaxed_in": "r²SCAN", "starting_structure": "a calculated one from the Alexandria database"}, "ground_state": {"method": "r²SCAN", "program": "dft", "energy_above_hull_meV_per_atom": 7, "magnetic_order": "ferrimagnetic"}, "notes_on_the_results": {"notes": ["The plasma frequency is 4.55 eV along c, 4.34 along a and 4.12 along b, with a root mean square of 4.34.", "The resistivity times λ is 13.7 × 10⁻¹⁶ Ω m² along c, 15.0 along a and 17.0 along b, with a harmonic mean of 15.1.", "The mean plasma frequency is 3.79 eV for the majority spin and 2.11 eV for the minority spin, which add in squares. In these sums the two spins have 0.24 and 0.11 states per eV and atom, with root-mean-square velocities of 5.86 and 4.78 × 10⁵ m/s. With one relaxation time, the current's spin polarisation is 53%, in favour of the majority spin."]}, "run_times": {"this_property": ["r²SCAN single point with band energies, 3 runs (12 atoms, 480 k-points, spin-polarised): from 26 s (bands at 88 k-points) to 40 s (bands at 320 k-points) on 16 vCPUs (AMD EPYC), summing to 96 s.", "BoltzTraP2, band interpolation and Boltzmann transport, 2 runs (12 atoms): 10 s (14 bands, 88 irreducible k-points) and 10 s (13 bands, 204 irreducible k-points) on 4 vCPUs (AMD EPYC).", "Together these used 27 vCPU-minutes."]}}